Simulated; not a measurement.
{"formula": "MnTh2Se5", "space_group": "C2/c", "property": "effective masses", "method": {"name": "r²SCAN+rVV10 without spin–orbit coupling or phonons, as the bare bands' conductivity masses, averaged over each edge's carriers at 300 K", "program": "The DFT code and BoltzTraP2 26.3.1", "known_error": "We have no test on magnets or on the bands of thorium, whose masses depend strongly on the functional."}, "notes": ["A carrier's mass is the harmonic mean over directions.", "The distance to the next band is the least at one k-point, among the states within 0.1 eV of the edge.", "The moments are held in their order, which a real crystal may have lost at 300 K. Another order, even of nearly the same energy, can halve or double a heavy mass.", "In reality an actinide's 5f bands are much changed by spin–orbit coupling and by correlation, which are left out, so the figures for any edge that is made of them are only a rough guide.", "Coordinates of k are in the reciprocal axes of the conventional cell.", "The remaining notes are on the crystal's structure and ground state.", "Without a U, the gap in r²SCAN+rVV10 of a compound with moments on an open d shell can be several times too narrow.", "r²SCAN+rVV10 can choose the wrong magnetic order, or give one to a crystal that really has none."], "caution": "Some of these results are doubtful; see the notes after them.", "structure": {"cell": {"a": 15.727, "b": 6.733, "c": 7.546, "beta": 96.25}, "sites": [["Mn", "4c", 0.25, 0.25, 0], ["Th", "8f", 0.1041, 0.2224, 0.578], ["Se", "4e", 0, 0.0783, 0.25], ["Se", "8f", 0.0881, 0.3774, 0.9296], ["Se", "8f", 0.22, 0.0806, 0.3131]], "relaxed_in": "r²SCAN+rVV10", "starting_structure": "a calculated one from the Alexandria database"}, "values": {"electron_mass_mₑ": 2.7, "electron_masses_by_direction_mₑ": {"along b": 1.5, "along c": 2.8, "normal to the bc plane": 12}, "electron_density_of_states_mass_mₑ": 3.7, "effective_density_of_conduction_states_at_300_K_per_cm3": 1.8e+20, "conduction_bottom_at": "zone-boundary point k = (0.5, 0.5, 0)", "distance_to_the_next_conduction_band_of_its_spin_eV": 0.14, "hole_mass_mₑ": 0.75, "hole_masses_by_direction_mₑ": {"at 9° from the normal to the bc plane": 0.47, "along b": 0.9, "at 9° from c": 1.3}, "hole_density_of_states_mass_mₑ": 1.1, "effective_density_of_valence_states_at_300_K_per_cm3": 2.7e+19, "valence_top_at": "zone-boundary point k = (1, 0, −0.5)", "distance_to_the_next_valence_band_of_its_spin_eV": 0.34}, "ground_state": {"method": "r²SCAN+rVV10", "program": "dft", "energy_above_hull_meV_per_atom": 0, "magnetic_order": "antiferromagnetic"}, "notes_on_the_results": {"notes": ["HSE06 puts the valence top at Γ, so the holes' masses may differ from these."]}, "run_times": {"this_property": ["r²SCAN+rVV10 single point with band energies, 5 runs (16 atoms, 100 k-points, spin-polarised): from 65 s (bands at 73 k-points) to 3.9 min (bands at 297 k-points) on 16 vCPUs (Intel Xeon), summing to 14 min.", "BoltzTraP2, band interpolation and Boltzmann transport (16 atoms, 10 bands, 592 irreducible k-points): 8 s on 4 vCPUs (AMD EPYC).", "Together these used 3.6 vCPU-hours."]}}